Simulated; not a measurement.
{"formula": "IrPdAl2", "space_group": "Fm-3m", "property": "relaxed structure and formation energy", "method": {"name": "r²SCAN", "program": "our DFT code", "known_error": "On alloys and other crystals with few anions or none in our tests, it missed measured formation enthalpies by 0.05 eV per atom and volumes by 1.5% on average. Its competing phases and elements may have used any of our builds. Put on one zero, their energies agreed within 0.13 meV per atom in nine of ten, but about one magnetic run in fifty ended in another state."}, "notes": ["A learned potential took the relaxation's first steps, and DFT finished it. No distortion of lower symmetry was looked for, except any that an order of spins or orbitals brings, so the crystal may be unstable against one.", "The values with spin–orbit coupling rest on a further run, with no atom moved. All the others leave it out. In our tests on six compounds, our DFT code and VASP differed by 0.01 eV per atom on average in the coupling's effect on the formation energy.", "The hull is built from a list of measured and predicted phases of these elements, in the same method. Most of those were relaxed by a learned potential and then loosely by DFT, which in a few left the potential's cell as it was.", "In our tests the cohesive energies of 22 transition metals missed by 0.4 eV per atom on average, and a compound carries its elements' errors in proportion.", "The states at the Fermi level are averaged over about 0.1 eV.", "The formation energy is relative to fcc Ir, fcc Pd (ferromagnetic in r²SCAN, unlike the real metal; the moments lower that metal by about 10 meV per Pd atom) and fcc Al.", "Our list of phases has no other structure of this formula, so none was compared."], "values": {"formation_energy_eV_per_atom": -0.914, "energy_above_hull_meV_per_atom": 68, "cohesive_energy_eV_per_atom": 5.52, "band_gap_eV": 0.0, "states_at_fermi_level_per_eV_per_atom": 0.4, "unenhanced_sommerfeld_coefficient_mJ_per_K2_per_mol_of_atoms": 0.95, "density_g_per_cm3": 10.56, "volume_Å3_per_atom": 13.86, "magnetic_order": "none", "formation_energy_with_spin_orbit_eV_per_atom": -0.897, "band_gap_with_spin_orbit_eV": 0.0, "states_at_fermi_level_with_spin_orbit_per_eV_per_atom": 0.4, "dimensions_of_bonding": 3, "is_polar": false, "nearest_neighbours_Å": {"Ir–Al": 2.62, "Pd–Al": 2.62}, "neighbours": {"Ir": "8 Al at 2.62 Å and 6 Pd at 3.03 Å", "Pd": "8 Al at 2.62 Å and 6 Ir at 3.03 Å", "Al": "4 Pd at 2.62 Å, 4 Ir at 2.62 Å and 6 Al at 3.03 Å"}, "lowest_mixture_of_other_formulas": [{"formula": "IrAl", "space_group": "Pm-3m", "share_of_atoms": 0.5, "formation_energy_eV_per_atom": -1.037, "structure_is_from": "the Materials Project"}, {"formula": "PdAl", "space_group": "P2_13", "share_of_atoms": 0.5, "formation_energy_eV_per_atom": -0.926, "structure_is_from": "the Materials Project"}], "energy_above_that_mixture_meV_per_atom": 68}, "structure": {"cell": {"a": 6.053}, "sites": [["Ir", "4a", 0, 0, 0], ["Pd", "4b", 0.5, 0.5, 0.5], ["Al", "8c", 0.25, 0.25, 0.25]], "relaxed_in": "r²SCAN", "before_relaxation": {"source": "a calculated one from the Alexandria database", "space_group": "Fm-3m", "cell": {"a": 6.103}, "sites": [["Ir", "4a", 0, 0, 0], ["Pd", "4b", 0.5, 0.5, 0.5], ["Al", "8c", 0.25, 0.25, 0.25]]}}, "notes_on_the_results": {"notes": ["No lower state came from starting with parallel or opposed spins."]}, "run_times": {"relaxation_and_ground_state": ["The learned potential PET-MAD, first guess at the structure, which DFT may not use (4 atoms): 11 s on 4 vCPUs (AMD EPYC).", "Our DFT code, r²SCAN single point, 7 runs: from 3 s (4 atoms, 8×8×8 k-mesh, light settings) to 19 s (8 atoms, 256 k-points, spin-polarised, light settings) on 4 vCPUs (Intel Xeon), summing to 49 s.", "Our DFT code, r²SCAN relaxation, 2 runs (4 atoms): 6 s (9×9×9 k-mesh, 3 steps) and 10 s (16×16×16 k-mesh, 6 steps) on 4 vCPUs (Intel Xeon).", "Our DFT code, r²SCAN single point with band energies (4 atoms, 9×9×9 k-mesh, bands at 132 k-points): 9 s on 4 vCPUs (Intel Xeon).", "Our DFT code, r²SCAN single point with density of states (4 atoms, 14×14×14 k-mesh): 6 s on 4 vCPUs (Intel Xeon).", "Our DFT code, r²SCAN+SOC single point with density of states (4 atoms, 14×14×14 k-mesh): 11 s on 16 vCPUs (Intel Xeon).", "Together these used 9.0 vCPU-minutes."]}}